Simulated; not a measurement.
{"subject": "a clean grain boundary", "material": "Sn (β-tin)", "boundary": "(433) twin boundary", "method": "Plane-wave PAW DFT in our DFT code, at 0 K, without vibrations or spin–orbit coupling. The cell is a periodic bicrystal of 70 atoms, with two equivalent boundaries about 14 Å apart. r²SCAN relaxed its atoms (to 0.01 eV/Å, from a shaken start in place of the program's test for saddles) and its third vector, with the other two held at r²SCAN's bulk lattice. The boundary's energy is the bicrystal's excess over the perfect crystal, on the same k-points in the plane. The work of separation is the energy to part one boundary into two faces in the same repeat, so it has no plastic work and no larger reconstruction. The faces are as the cut leaves them, and may keep part of the boundary. r²SCAN relaxed the faces on a coarser mesh, and their energy is on the bicrystal's. The values in PBEsol and RPBE are single points on r²SCAN's structures, scaled evenly to each method's own bulk volume. The bicrystal's mesh has 52 k-points, a Gaussian smearing of 0.15 eV is extrapolated to none, and the smooth cutoff's middle is 450 eV in r²SCAN, 450 eV in PBEsol and 450 eV in RPBE. The search for lower electronic states was on for these energies.", "search": "Potentials only proposed the structures. 11,902 trials, many with annealing, varied the grains' slide and the boundary's number of atoms, in repeats of up to 2 coincidence cells. Most ran on the learned potential NEP89, and the learned potential PET-MAD ranked the best. The first two searches, which were independent, ended on the same energy. r²SCAN relaxed 5 candidates, and this is the lowest that ended soundly, or the simplest within 0.003 J/m² plus 0.7% of it. The cut is the weakest that the potential found among 47 flat and wavy ones, with the two weakest compared in r²SCAN.", "lab_check": "This sort missed its lab check, of clean boundaries in metals. The median of three of our higher-energy boundaries stood for a polycrystal. The energies were measured hot, and ours are at 0 K. Works of separation are unchecked.", "our_tests": "These are of samples from all our crystals. Of 62 boundaries searched again, about three times as long and from other seeds, 4 fell by 3 to 5% in energy and no other by over 1%. In 30, grains 1.7 times as thick changed the energy by 1.3% on average (at most 6.5%), and the excess volume by 0.03 Å (10% of its mean). Relaxing 13 again, with no symmetry and the program's own tolerances and test for saddles, left 12 within 0.5%, while one grain of the other transformed. On six, VASP's r²SCAN was within 3% of our DFT code's in the work of separation, and in the energy within 4%, or 0.003 J/m² for a twin of 0.02.", "doubts": ["In our r²SCAN single points α-tin lies about 0.12 eV an atom below β-tin, and the simple hexagonal form only 0.006 above, so open or wide cores may be favoured.", "Some of these results are doubtful; see the notes after them."], "geometry": {"relation": "The upper grain is the lower one turned by 180° about the boundary's normal.", "disorientation_deg": 84, "lower_grain's_directions": {"x": "[01-1]"}, "r²SCAN_lattice_constants_A": [5.883, 5.883, 3.189], "in_series": ["twins by 180° about the boundary's normal"]}, "boundary_energy_J_m2": {"r²SCAN": 0.246, "PBEsol": 0.284, "RPBE": 0.172}, "work_of_separation_J_m2": {"r²SCAN": 0.8, "PBEsol": 0.96, "RPBE": 0.48}, "agreement": "The methods agree on the sign of the boundary's energy, and span 46% of r²SCAN's value. The methods agree on the sign of the work of separation, and span 60% of r²SCAN's value.", "r²SCAN_plain_faces": {"about": "r²SCAN relaxed the perfect crystal's slab, 14 Å thick or more and in its smallest repeat, at the flat cut on this plane that the potential found weakest. Where the grains' planes differ, it's the mean of their two slabs. The work to those faces is the work of that cleaving less the boundary's energy. ", "work_of_cleaving_the_perfect_crystal_J_m2": 1.0, "work_of_separation_to_those_faces_J_m2": 0.76}, "r²SCAN_form": {"about": "A bond joins atoms within 4.12 Å. An atom is disturbed if its nearest shells, of twelve or more atoms, lie, as a root mean square, over a tenth of the shortest bond from their places in either grain. A hole's radius is the distance from its middle to the nearest nucleus. Counts are for one boundary.", "excess_volume_A3_per_A2": 0.28, "repeat_in_coincidence_cells": 1, "repeat's_area_A2": 70.0, "the_boundary's_plane_is": "no mirror or glide plane", "disturbed_atoms_per_nm2": 28.6, "net_bonds_missing_per_nm2": 7.1, "bonds_cut_in_separation_per_nm2": 27.2, "shortest_distances_A": {"bicrystal": {"Sn–Sn": 2.89}, "bulk": {"Sn–Sn": 3.05}}, "roomiest_hole's_radius_A": {"bicrystal": 2.75, "bulk": 2.27}}, "r²SCAN_sites": {"about": "The 12 most disturbed of the boundary's unlike sites, and then the bulk's.", "columns": ["element", "height_over_the_boundary_A", "in_each_repeat", "bonds", "shortest_bond_A", "mean_bond_A", "voronoi_volume_A3", "bader_charge_e"], "rows": [["Sn", -0.62, 1, 10, 3.04, 3.47, 29.8, -0.01], ["Sn", 0.0, 1, 9, 3.02, 3.36, 30.6, 0.02], ["Sn", 0.56, 1, 9, 2.89, 3.35, 28.2, 0.0], ["Sn", -0.38, 1, 11, 2.99, 3.44, 28.0, 0.02], ["Sn", 1.18, 1, 10, 3.03, 3.43, 29.4, 0.0], ["Sn", -2.03, 1, 8, 2.89, 3.29, 28.8, -0.02], ["Sn", -1.0, 1, 9, 2.94, 3.38, 28.8, -0.03], ["Sn", -1.42, 1, 9, 2.94, 3.42, 29.4, 0.0], ["Sn", 1.45, 1, 9, 2.94, 3.36, 28.5, -0.02], ["Sn", 2.31, 1, 10, 2.98, 3.37, 27.8, 0.02], ["Sn", 1.82, 1, 10, 2.98, 3.42, 28.4, -0.02], ["Sn", 2.98, 1, 9, 2.99, 3.35, 29.7, 0.01], ["Sn", "bulk", null, 10, 3.05, 3.37, 27.6, 0.0]]}, "r²SCAN_other_forms": [{"repeat_in_coincidence_cells": 1, "boundary_energy_J_m2": 0.256, "excess_volume_A3_per_A2": 0.22}], "r²SCAN_structure": {"about": "The relaxed bicrystal, in Cartesian Å. One boundary lies at z = 14.08, and the other at about 0.", "cell": [[6.692, 0.0, 0.0], [0.307, 10.456, 0.0], [0.0, 0.0, 28.166]], "atoms": ["Sn 4.30 10.13 0.56", "Sn 5.80 3.58 1.18", "Sn 4.55 7.29 1.45", "Sn 0.77 7.81 1.82", "Sn 6.13 0.78 2.31", "Sn 2.40 1.20 2.85", "Sn 1.25 4.88 2.98", "Sn 4.21 5.05 3.42", "Sn 3.05 8.77 3.71", "Sn 6.00 9.08 4.44", "Sn 4.61 2.27 4.58", "Sn 0.86 2.71 5.13", "Sn 6.37 6.21 5.27", "Sn 2.66 6.62 5.85", "Sn 1.51 10.30 6.12", "Sn 4.16 0.15 6.74", "Sn 3.05 3.80 6.93", "Sn 5.97 4.24 7.57", "Sn 4.85 7.73 7.66", "Sn 1.12 8.16 8.25", "Sn 6.44 1.35 8.41", "Sn 2.71 1.64 9.08", "Sn 1.56 5.32 9.25", "Sn 4.49 5.66 9.89", "Sn 3.29 9.17 10.15", "Sn 6.20 9.67 10.51", "Sn 4.82 2.74 11.01", "Sn 1.10 3.34 11.45", "Sn 6.72 6.92 11.53", "Sn 1.42 0.49 12.06", "Sn 2.82 7.31 12.66", "Sn 3.42 4.46 13.08", "Sn 5.44 0.90 13.47", "Sn 6.32 4.78 13.70", "Sn 5.26 8.39 14.08", "Sn 2.70 0.33 14.64", "Sn 1.20 6.88 15.26", "Sn 2.45 3.16 15.53", "Sn 6.23 2.64 15.90", "Sn 0.87 9.67 16.39", "Sn 4.60 9.25 16.94", "Sn 5.75 5.58 17.06", "Sn 2.79 5.41 17.51", "Sn 3.95 1.69 17.79", "Sn 1.00 1.37 18.52", "Sn 2.39 8.18 18.66", "Sn 6.13 7.74 19.22", "Sn 0.63 4.25 19.36", "Sn 4.34 3.83 19.93", "Sn 5.49 0.15 20.20", "Sn 2.84 10.31 20.82", "Sn 3.95 6.65 21.01", "Sn 1.03 6.22 21.65", "Sn 2.15 2.72 21.74", "Sn 5.88 2.30 22.33", "Sn 0.56 9.10 22.49", "Sn 4.29 8.81 23.17", "Sn 5.44 5.13 23.33", "Sn 2.51 4.79 23.97", "Sn 3.71 1.29 24.23", "Sn 0.79 0.79 24.59", "Sn 2.18 7.72 25.09", "Sn 5.89 7.11 25.53", "Sn 0.28 3.54 25.62", "Sn 5.58 9.97 26.14", "Sn 4.17 3.15 26.74", "Sn 3.58 6.00 27.16", "Sn 1.56 9.56 27.55", "Sn 0.68 5.67 27.79", "Sn 1.74 2.06 28.16"]}, "notes_on_the_results": {"doubts": ["Few or none of the search's random starts led straight to this form, so a lower one may well exist.", "With all its atoms free, the cleaved cell's thin grains or its second boundary changed, and r²SCAN's work of separation was 0.78 J/m². So the half of it around that boundary was held, which can leave the work a few per cent high.", "On the final mesh the cleaved cell has a force of 0.3 eV/Å left, counting its held atoms.", "The grains are distorted even in their middles (an atom's neighbours lie up to 0.14 Å from their places), so the two boundaries interact. ", "Its other forms may differ from it only in their grains' thickness.", "57% of the cell's atoms fit neither grain, so this is a wide layer, perhaps of another phase, whose energy needn't be a sharp boundary's and may depend on the cell.", "So small an energy is sensitive to the k-points. "]}, "run_times": ["search for the boundary's low forms, on the learned potential NEP89 (in LAMMPS) and the learned potential PET-MAD, 4 runs: 728 to 975 s each on 16 vCPUs (AMD EPYC, Intel Xeon).", "r²SCAN relaxation of the bulk, in our DFT code (2 atoms): 117 s on 16 vCPUs (AMD EPYC).", "r²SCAN relaxation of one form of the boundary, with single points of it and of the perfect crystal, in our DFT code, 5 runs (70 to 72 atoms): 20 to 26 s each on one H100.", "r²SCAN single points of the bicrystal and the perfect crystal, in our DFT code, 2 runs (70 to 72 atoms): 20 to 21 s each on one H100.", "search for the weakest cut, on the learned potential PET-MAD, 2 runs (70 atoms): 64 to 91 s each on 16 vCPUs (AMD EPYC, Intel Xeon).", "r²SCAN relaxation and single point of the cleaved cell, in our DFT code, 5 runs (36 to 70 atoms): 17 to 32 s each on one H100.", "PBEsol relaxation of the bulk, in our DFT code (2 atoms): 77 s on 16 vCPUs (AMD EPYC).", "PBEsol single points of the bicrystal and the perfect crystal, in our DFT code (70 atoms): 16 s on one H100.", "PBEsol single point of the cleaved cell, in our DFT code (70 atoms): 21 s on one H100.", "RPBE relaxation of the bulk, in our DFT code (2 atoms): 103 s on 16 vCPUs (AMD EPYC).", "RPBE single points of the bicrystal and the perfect crystal, in our DFT code (70 atoms): 25 s on one H100.", "RPBE single point of the cleaved cell, in our DFT code (70 atoms): 17 s on one H100.", "search for the perfect crystal's weakest flat cut, on the learned potential PET-MAD (36 atoms): 25 s on 8 vCPUs (Intel Xeon)."]}